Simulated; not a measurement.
{"formula": "Rb2Ag(BF4)F2", "space_group": "P1", "property": "orbital make-up of the electronic states", "method": {"name": "r²SCAN, with Löwdin's projections of the states", "program": "our DFT code", "known_error": "In our tests on 61 crystals, our DFT code and VASP agreed within 0.05 eV on a centre and 1 point on a share nine times in ten, but another choice of orbitals often changes a share by 10 to 60% of itself, and typically moves a centre by 0.1 eV, or by 0.3 for an early metal's d and 0.7 for a metal's p."}, "notes": ["Our DFT code projects the states on free atoms' orbitals, made orthogonal by Löwdin's method, and our own script averages over energy, so counts and shares are approximate.", "A shell's centre is the mean energy of the middle 80% of its filled states, over all its element's atoms, and its marks are the means around their 10% and 90% points. Its count includes its share of the bonds, so a formally empty shell has one too.", "What a shell has below the lowest energy that is counted, as in the 2s bands of N, O and F, is left out, so its count can be short.", "Energies are from the valence-band top, and states are counted down to −12 eV, or −17 for Rb 4p. A shell may have gaps between its marks, so its centre is a mean and needn't be a level. Weight in a distant band can pull a mark far out, and the centre too.", "The shares of the highest filled and the lowest empty state are means over any states that are degenerate with them. Those within 0.3 eV can differ, since a flatter band nearby can outweigh that state.", "These states are calculated without spin–orbit coupling, which would split Rb 4p.", "The remaining notes are on the crystal's structure and ground state.", "r²SCAN puts Cu's and Ag's filled d levels too high, so such a compound's gap is typically 1 to 2 eV too narrow, and can close."], "caution": "Some of these results are doubtful; see the notes after them.", "values": {"filled_shells": {"Rb 4p": {"electrons_per_atom": 6.0, "centre_eV": -9.22, "lower_mark_eV": -9.5, "upper_mark_eV": -8.7}, "Ag 4d": {"electrons_per_atom": 9.8, "centre_eV": -1.27, "lower_mark_eV": -3.3, "upper_mark_eV": -0.3}, "B 2p": {"electrons_per_atom": 0.8, "centre_eV": -7.29, "lower_mark_eV": -7.5, "upper_mark_eV": -6.7}, "F 2p": {"electrons_per_atom": 5.6, "centre_eV": -4.32, "lower_mark_eV": -7.6, "upper_mark_eV": -2.4}}, "shares_within_0.3_eV_of_the_valence_band_top_percent": {"Ag 4d": 65, "F 2p": 21, "the rest": 14}, "shares_within_0.3_eV_of_the_conduction_band_bottom_percent": {"F 2p": 8, "Ag 4d": 6, "the rest": 85}, "shares_of_the_highest_filled_state_percent": {"Ag 4d": 65, "F 2p": 22, "the rest": 13}, "shares_of_the_lowest_empty_state_percent": {"Ag 4d": 7, "F 2p": 7, "the rest": 86}}, "structure": {"cell": {"a": 5.088, "b": 5.557, "c": 6.906, "alpha": 68.96, "beta": 70.57, "gamma": 89.61}, "sites": [["Rb", "1a", 0, 0, 0], ["Rb", "1a", 0.4793, 0.4479, 0.084], ["Ag", "1a", 0.2331, 0.7228, 0.5442], ["B", "1a", 0.6849, 0.1836, 0.5708], ["F", "1a", 0.0725, 0.5506, 0.8935], ["F", "1a", 0.4137, 0.8956, 0.1947], ["F", "1a", 0.4147, 0.2157, 0.5578], ["F", "1a", 0.6882, 0.9243, 0.6996], ["F", "1a", 0.7457, 0.3442, 0.6708], ["F", "1a", 0.8809, 0.25, 0.3562]], "relaxed_in": "r²SCAN", "starting_structure": "a calculated one from the Alexandria database"}, "ground_state": {"method": "r²SCAN", "program": "our DFT code", "energy_above_hull_meV_per_atom": 34, "magnetic_order": "none"}, "notes_on_the_results": {"notes": ["The highest energy at which Rb 4p holds most of the states is −8.82 eV, with no empty range between that and the next filled states.", "The rest of the states lies in shells that aren't named, such as most elements' outer s, or in no orbital, as between the atoms. At the conduction-band bottom it is so large that the named shells are a poor description. Most metals' empty p shells aren't projected on, so their neighbours' counts and shares take in part of that weight."]}, "run_times": {"this_property": ["Our DFT code, r²SCAN single point with density of states (10 atoms, 120 k-points, 1,188-point k-mesh for the density of states): 75 s on 16 vCPUs (Intel Xeon)."]}}